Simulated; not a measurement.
{"formula": "K3Ce3MgSe8", "space_group": "R-3m", "property": "plasma frequency and Fermi velocity", "method": {"name": "r²SCAN+rVV10", "program": "The DFT code and BoltzTraP2 26.3.1", "known_error": "In our tests on 28 metals, its plasma frequencies missed the measured ones by 13% in the median and were mostly too high, most of all in the magnets Fe and FeSn, at 1.7 and 2.6 times the measured."}, "notes": ["BoltzTraP2 interpolated the bands from 146 irreducible k-points. The sums over the Fermi surface are at 300 K, without spin–orbit coupling. The plasma frequency is Drude's, unscreened. All electrons are taken to have one mean free path λ, which isn't calculated. Correlations that make electrons heavier are left out.", "These are the figures of the magnetic order that is given, and can change much with that order.", "Where Ce's 4f states lie at the Fermi level, their correlation can make the real velocity and plasma frequency far lower.", "The remaining notes are on the crystal's structure and ground state.", "r²SCAN leaves the 4f electron of trivalent Ce at the Fermi level, which can make an insulator a metal. A partly filled 4f shell has several states in r²SCAN, and a calculation can end in one that is up to 0.1 eV per atom above the lowest.", "r²SCAN+rVV10 can give a metal moments that are too large, or that the real one lacks, and can choose the wrong order."], "caution": "Some of these results are doubtful; see the notes after them.", "structure": {"cell": {"a": 8.382, "c": 22.835}, "sites": [["K", "9d", 0.5, 0, 0.5], ["Ce", "9e", 0.5, 0, 0], ["Mg", "3a", 0, 0, 0], ["Se", "6c", 0, 0, 0.2624], ["Se", "18h", 0.164, 0.836, 0.0666]], "relaxed_in": "r²SCAN+rVV10", "starting_structure": "a calculated one from the Alexandria database"}, "values": {"plasma_frequency_eV": 0.13, "rms_fermi_velocity_1e5_m_per_s": 0.12, "resistivity_times_mean_free_path_1e-16_ohm_m2": 422, "lowest_plasma_frequency_eV": 0.01, "highest_plasma_frequency_eV": 0.15, "resistivity_times_mean_free_path_along_best_axis_1e-16_ohm_m2": 283, "resistivity_times_mean_free_path_along_worst_axis_1e-16_ohm_m2": null, "spin_polarisation_of_current_percent": 100}, "ground_state": {"method": "r²SCAN+rVV10", "program": "dft", "energy_above_hull_meV_per_atom": 67, "magnetic_order": "ferromagnetic", "kind_of_order_is_decided_in_this_method": false}, "notes_on_the_results": {"notes": ["The plasma frequency is 0.15 eV in the ab plane and 0.01 along c, with a root mean square of 0.13.", "The resistivity times λ is 283 × 10⁻¹⁶ Ω m² in the ab plane and 19000 along c, with a harmonic mean of 422. A product of over 999 isn't given as a value, since it is only rough, and the k-mesh's noise can make it far too low.", "The mean plasma frequency is 0.13 eV for the majority spin and 0.00 eV for the minority spin, which add in squares. In these sums the two spins have 1.31 and 0.00 states per eV and atom. With one relaxation time, the current's spin polarisation is 100%, in favour of the majority spin.", "A plasma frequency under 0.2 eV may be mostly the k-mesh's noise.", "The remaining notes are on the crystal's structure and ground state.", "The magnetic order is undecided, since the lowest states are too close to rank with confidence.", "The ground state's Fermi level lies less than 0.1 eV above a gap of about 0.7 eV, with 1 electron between them for every 15 atoms, and less than 0.1 eV below a gap of about 0.4 eV, with 2 holes between them for every 15 atoms."]}, "run_times": {"this_property": ["r²SCAN+rVV10 single point with band energies, 5 runs (15 atoms, 6×6×6 k-mesh, spin-polarised): from 3.1 min (bands at 28 k-points) to 6.3 min (bands at 320 k-points) on 16 vCPUs (Intel Xeon), summing to 23 min.", "BoltzTraP2, band interpolation and Boltzmann transport, 3 runs (15 atoms, 6 bands): from 2 s (28 irreducible k-points) to 2 s (146 irreducible k-points) on 4 vCPUs (AMD EPYC), summing to 6 s.", "Together these used 6.0 vCPU-hours."]}}